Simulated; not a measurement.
{"formula": "Sr4Nb3VO12", "space_group": "Im-3m", "property": "Bader charges", "method": {"name": "r²SCAN+U (U = 1 eV on V), with Bader's analysis of the density", "program": "our DFT code", "known_error": "In our tests on over 100 crystals, our DFT code's and VASP's mean charges of an element differed by 0.01 e in the median, and by about 0.3 e at most, in perchlorates, where our DFT code's match a calculation with all the electrons."}, "notes": ["A Bader charge is not an oxidation state: in a salt it's usually smaller, and in an alloy it also counts how the atoms share the space.", "Our own script averages the atoms' charges, and gives any maximum of the density on a bond between two like atoms of a non-metal or metalloid to those atoms.", "Electrons between the atoms, as in an electride, count as an atom's unless the density has a maximum there.", "The remaining notes are on the crystal's structure and ground state.", "r²SCAN+U can choose the wrong magnetic order, or give one to a crystal that really has none."], "caution": "The crystal's structure or ground state is in some doubt; see the notes after the results.", "structure": {"cell": {"a": 8.025}, "sites": [["Sr", "8c", 0.25, 0.25, 0.25], ["Nb", "6b", 0, 0.5, 0.5], ["V", "2a", 0, 0, 0], ["O", "12d", 0.25, 0, 0.5], ["O", "12e", 0.2548, 0, 0]], "relaxed_in": "r²SCAN+U (U = 1 eV on V)", "starting_structure": "a calculated one from the Alexandria database"}, "values": {"mean_charges_e": {"Sr": 1.64, "Nb": 2.66, "V": 1.77, "O": -1.36}, "mean_basin_volumes_Å3": {"Sr": 16.4, "Nb": 9.1, "V": 8.4, "O": 13.1}}, "ground_state": {"method": "r²SCAN+U", "program": "our DFT code", "energy_above_hull_meV_per_atom": 0, "magnetic_order": "antiferromagnetic", "kind_of_order_is_decided_in_this_method": false}, "notes_on_the_results": {"notes": ["The remaining notes are on the crystal's structure and ground state.", "The magnetic order is undecided, since the lowest states are too close to rank with confidence.", "The V ions lie on a symmetry axis and, by a rough count from the net moment, may have their d level partly filled. Uniform strains that split it led to no clearly lower state, but no run started from a Jahn–Teller distortion that alternates from ion to ion. So r²SCAN+U could have missed a gap that needs such a distortion, or an order of the orbitals or charges.", "The crystal comes out as a metal with its U, which suits insulators: a U favours moments, and an order of charges or orbitals that would open a gap can be missed."]}, "run_times": {"this_property": ["Our DFT code, r²SCAN+U single point with Bader charges (40 atoms, 256 k-points, spin-polarised): 51 s on 16 vCPUs (AMD EPYC)."]}}